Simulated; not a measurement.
{"formula": "Sc5Sb3", "space_group": "P6_3/mcm", "property": "magnetic ground state among collinear orders", "method": {"name": "r²SCAN", "program": "dft", "known_error": "On metals with no moment on V to Ni or in an f shell in our tests, it told rightly whether a magnet has a net moment or is an antiferromagnet in 4 of 7, gave moments to 7 of 18 that have no magnetic order, and made weak magnets' moments several times too large. Its competing phases and elements may have used any of our builds. Put on one zero, their energies agreed within 0.13 meV per atom in nine of ten, but about one magnetic run in fifty ended in another state."}, "notes": ["The moments are spins alone, and a site's is that within a sphere whose radius is about 0.4 of its atom's shortest bond.", "A label such as Sc1 counts that element's sites, in the structure's order.", "The values with spin–orbit coupling rest on a further run, with no atom moved and the spins started along c. All the others leave it out.", "The polarisation is averaged over about 0.1 eV.", "r²SCAN can give a metal moments that are too large, or that the real one lacks, and can choose the wrong order."], "caution": "Some of these results are doubtful; see the notes after them.", "values": {"magnetic_order": "ferromagnetic", "kind_of_order_is_decided_in_this_method": false, "net_moment_μB_per_formula_unit": 1.32, "magnetisation_T": 0.084, "site_moments_μB": {"Sc1": 0.36, "Sc2": 0.06}, "spin_polarisation_at_fermi_level_percent": 1, "with_spin_orbit": {"sizes_of_spin_moments_μB": {"Sc": {"from": 0.07, "to": 0.34}}, "net_spin_moment_μB_per_formula_unit": 1.28}, "without_it_on_the_same_k_points": {"sizes_of_spin_moments_μB": {"Sc": {"from": 0.07, "to": 0.34}}, "net_spin_moment_μB_per_formula_unit": 1.28}, "list_of_orders": [{"order": "parallel spins", "energy_meV_per_magnetic_atom": 0}, {"order": "spins opposed in none of the Sc1–Sc1 pairs at 2.96 Å and all at 4.88 Å", "energy_meV_per_magnetic_atom": 0.4}, {"order": "spins opposed in none of the Sc1–Sc1 pairs at 2.96 Å and 1/3 at 4.88 Å", "energy_meV_per_magnetic_atom": 1.6}, {"order": "spins opposed in none of the Sc1–Sc1 pairs at 2.96 Å and 2/3 at 4.88 Å", "energy_meV_per_magnetic_atom": 2.4}]}, "structure": {"cell": {"a": 8.453, "c": 5.914}, "sites": [["Sc", "4d", "1/3", "2/3", 0], ["Sc", "6g", 0.2466, 0, 0.25], ["Sb", "6g", 0.6137, 0, 0.25]], "relaxed_in": "r²SCAN", "starting_structure": "a calculated one from the Open Quantum Materials Database"}, "ground_state": {"method": "r²SCAN", "program": "dft", "energy_above_hull_meV_per_atom": 10}, "notes_on_the_results": {"notes": ["By their coarse meshes of k-points, the list's energies can be several meV off.", "The crystal lies 10 meV per atom above another structure of this formula, one from the Materials Project in space group Pnma.", "The magnetic order is undecided, since the lowest states are too close to rank with confidence. One of them has opposed spins and no net moment, and the values are for another.", "This is the lowest state found from 14 collinear starts. The list's distances and energies, per magnetic atom, are from rougher runs with fewer k-points, on the structure relaxed from parallel spins. With the full k-points, and relaxed only where that promised a gain, the best other state lies 2.3 meV per magnetic atom higher. The list leaves out further states, from +31 up. The atoms that count as magnetic here are 2/5 of the Sc."]}}